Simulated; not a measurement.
{"property": "hyperfine couplings of a paramagnetic defect, as ESR and ENDOR would see them", "host": "wurtzite AlN", "formula": "AlN", "defect": "Ca on a site of Al next to Ti on a site of Al", "symbol": "Ca_Al–Ti_Al", "charge": 1, "spin_S": "1/2", "method": "Every coupling is calculated by DFT, and not measured, in the plane-wave PAW program VASP 6.6.1 (a patched build), with the tensors as in Szász, Hornos, Marsman and Gali (Phys. Rev. B 88, 075202). Each is under its method's name: the screened hybrid HSE06; DD-PBE0, an unscreened hybrid with a share of 1/ε∞ = 0.236 of exact exchange (with ε∞ from r²SCAN in our DFT code); the meta-GGA r²SCAN; or the GGA PBEsol. With less exact exchange a trapped carrier tends to spread further. The cell has 160 sites, on r²SCAN's lattice from our DFT code, with the Γ point alone, a cutoff of 400 eV and the PAW files Al_GW, Ca_sv_GW, N and Ti_sv. The starting structure and the spin came from an earlier search over sites, shapes and spins, in r²SCAN and HSE06 in our DFT code. HSE06 relaxed it at that spin, aiming at forces under 0.05 eV/Å. Each method was then made self-consistent at that one structure and spin, from HSE06's orbitals. To show the one k-point's error, which is probably smaller in the hybrids, PBEsol was also run on a 2×2×2 Monkhorst–Pack mesh. The contact term includes VASP's perturbative term for the core's polarisation at N and Ti, which VASP finds with a GGA's potential in every method. It leaves out the frozen core's polarisation at Al and Ca. The calculation is scalar-relativistic, with no spin–orbit coupling, and so has no g shift and no orbital term. It has no vibrations either. Nuclear spins, moments and abundances are from EasySpin's table, after Stone (IAEA INDC(NDS)-0658 and 0650).", "lab_check": "For nuclei other than transition-metal guests' own, the method passed its check against 73 measured couplings of 45 centres: HSE06's median error in a coupling's size was 7%, with 65 within 30%. DD-PBE0's was 7%, r²SCAN's 10% and PBEsol's 19%. HSE06's median error in 16 measured quadrupole couplings' sizes was 8%, and 58 of 71 centres had the point group of their source's model. Signs weren't checked, and many of the measured values were read from abstracts or from others' tables. Another 8 measured centres have no finished calculation.", "known_error": "In tests in HSE06 on a few centres, the largest coupling of the atom with the most spin changed by up to 7% in a cell twice as large (5 centres, in SiC, AlN, Si₃N₄ and HfO₂), by up to 3% with a higher cutoff and finer grids (9 centres), and by under 1% when relaxed further (10). In the first two of those tests, weaker couplings changed by up to 11% and 6%. All of those were at the Γ point. For five more centres in smaller cells of InGaZnO₄, In₂O₃ and ZnO, three of them at a mean-value point, the higher cutoff and finer grids changed none by over 4%. In narrower gaps the spin reaches further, and the errors are larger: for Se⁺ in Si, in PBEsol, 512 sites on a mesh changed the nearest Si's coupling by about 20%, and a weaker one by over a factor of two. Each PAW file was tested on a few small radicals or free ions, against all-electron X2C in PySCF in the same functional, with the coupling's operator by our own code. Each isotope below has VASP's error in a for the worst test with s-like spin, and for the worst with pure p or d spin, whose a comes from polarisation alone, where there was such a test. Those errors are percentages of the all-electron HSE06 value, and a positive one lies on the side away from zero. With p or d spin, much of r²SCAN's and PBEsol's difference from HSE06 in a is this error in the core's treatment, so b and the atoms' spins compare the functionals more fairly. The field gradients weren't tested in that way. Quadrupole couplings of B, Zn, Ga, Ge and In may be somewhat off. Searching 61 defects again, with three times the random moves, found a lower state at 7 of their 183 stable charges (4%).", "definitions": "Couplings are for H = S·A·I, with the state's whole spin S, and include the sign of the isotope's magnetic moment. The isotropic part a is the contact term. The axial part b is half of the dipolar principal value of largest size, so an axial tensor has a + 2b along its axis and a − b across it. At g = 2, 28.0 MHz splits a line by 1 mT. Vzz is the electric field gradient's principal value of largest size, and η is |Vxx − Vyy|/|Vzz|. In the methods other than HSE06, b and Vzz are from the principal values whose axes lie nearest to HSE06's. An atom's spin is the net spin, in electrons, of all the space that is nearer to it than to any other atom, so a vacancy's is shared among its neighbours. The parts by angular momentum are those within its PAW sphere, which misses much of a diffuse orbital and can take in some of a neighbour's. Places are in Å from the defect's middle. They and the axes are in the Cartesian frame of the primitive cell below. A small v is a vacancy.", "notes": ["The quadrupole coupling of Al may be somewhat too small, through its PAW file."], "structure_in_HSE06": {"in_words": "One Ca lies on a 4-fold site of Al, with 5 N at 2.16 to 2.84 Å. One Ti lies on a 4-fold site of Al, with 4 N at 1.85 to 1.93 Å. Those two atoms are 3.25 Å apart.", "atoms_as_element_x_y_z_spin": ["Ca 0.84 -0.44 -1.32 0.05", "Ti -0.84 0.44 1.32 0.00", "N 0.74 -0.46 0.95 0.00", "N -2.42 -0.49 0.72 0.00", "N -0.83 2.27 0.73 0.00", "N -0.84 0.45 3.24 0.00", "N 0.73 -2.54 -1.84 0.01", "N -1.03 0.56 -1.80 0.02", "N 2.66 0.65 -1.91 0.75"]}, "spin_on_all_atoms_by_element": {"HSE06": {"Al": -0.01, "Ca": 0.05, "N": 0.96, "Ti": 0.0}, "DD-PBE0": {"Al": 0.0, "Ca": 0.05, "N": 0.96, "Ti": 0.0}, "r²SCAN": {"Al": -0.01, "Ca": 0.05, "N": 0.96, "Ti": 0.0}, "PBEsol": {"Al": 0.02, "Ca": 0.05, "N": 0.94, "Ti": 0.0}, "PBEsol on the mesh": {"Al": 0.02, "Ca": 0.05, "N": 0.94, "Ti": 0.0}}, "isotopes": {"⁴³Ca": {"I": "7/2", "γ/2π_MHz/T": -2.869, "Q_barn": -0.0408, "natural_abundance_percent": 0.135, "tests_on_radicals": {"with s-like spin": {"all_electron_a_in_HSE06_MHz": -299, "VASP's_error_percent": {"HSE06": 2, "r²SCAN": 3, "PBEsol": 3}}, "VASP's_error_in_b_in_HSE06_percent": -3}}, "⁴⁷Ti": {"I": "5/2", "γ/2π_MHz/T": -2.404, "Q_barn": 0.302, "natural_abundance_percent": 7.44, "tests_on_radicals": {"with pure d spin": {"all_electron_a_in_HSE06_MHz": 54.8, "VASP's_error_percent": {"HSE06": 21, "r²SCAN": -7}}, "with s-like spin": {"all_electron_a_in_HSE06_MHz": -40.1, "VASP's_error_percent": {"HSE06": -18, "r²SCAN": 28, "PBEsol": -20}}, "VASP's_error_in_b_in_HSE06_percent": 6}}, "¹⁴N": {"I": "1", "γ/2π_MHz/T": 3.078, "Q_barn": 0.02044, "natural_abundance_percent": 99.632, "tests_on_radicals": {"with s-like spin": {"all_electron_a_in_HSE06_MHz": 127, "VASP's_error_percent": {"HSE06": 2, "r²SCAN": 13, "PBEsol": 5}}, "with pure p spin": {"all_electron_a_in_HSE06_MHz": 26.2, "VASP's_error_percent": {"HSE06": 6, "r²SCAN": 67, "PBEsol": 22}}, "VASP's_error_in_b_in_HSE06_percent": 3}}, "²⁷Al": {"I": "5/2", "γ/2π_MHz/T": 11.103, "Q_barn": 0.1466, "natural_abundance_percent": 100.0, "tests_on_radicals": {"with s-like spin": {"all_electron_a_in_HSE06_MHz": 640, "VASP's_error_percent": {"HSE06": -1, "r²SCAN": -5, "PBEsol": 0}}, "with pure p spin": {"all_electron_a_in_HSE06_MHz": -118, "VASP's_error_percent": {"HSE06": 4, "r²SCAN": 11, "PBEsol": -4}}, "VASP's_error_in_b_in_HSE06_percent": 0}}}, "about_the_shells": "No symmetry was imposed on the runs. The approximate point group has those of the crystal's operations that keep the nearby atoms within 0.07 Å (0.2 Å in a flexible network, if its bonds match), and the main spins and their couplings within 15%, in HSE06 or on a mesh if one was run. Spins and tensors are averaged over it, since the supercell and its k-point often have less symmetry than the defect. Where they split like nuclei by more than that, the group found is too low. A shell is the nuclei of one element that lie about as far from the defect's middle and whose principal values match within about 5% of the largest, by symmetry or by chance. Its values are their mean, and its place, neighbours and axis are those of one of them. Only the defect's own atoms, those with the most spin and the most strongly coupled are given, and none that lies nearly as close to the defect's image in the next cell. The values are for one frozen structure, whose spin can be gathered on fewer atoms than ESR finds. A real centre that hops or tunnels between like distortions shows their average, and one on another of the host's sites may differ.", "approximate_point_group": "C1", "shells": [{"nucleus": "⁴³Ca", "count": 1, "role": "the defect's own", "place_Å": "0.84 -0.44 -1.32", "from_the_nearest_atom_with_the_most_spin_Å": 2.21, "neighbours": "5 N at 2.16 to 2.84 Å", "spin_on_each_atom": {"HSE06": 0.048, "DD-PBE0": 0.048, "r²SCAN": 0.047, "PBEsol": 0.047, "PBEsol on the mesh": 0.046}, "spin_in_its_sphere_in_HSE06": {"s": 0.005, "p": 0.014, "d": 0.032}, "isotropic_a_MHz": {"HSE06": -17.6, "DD-PBE0": -17.1, "PBEsol": 4.2, "PBEsol on the mesh": 0.16}, "axial_b_MHz": {"HSE06": -8.57, "DD-PBE0": -8.58, "r²SCAN": -8.75, "PBEsol": -8.9, "PBEsol on the mesh": -8.34}, "principal_values_in_HSE06_MHz": [-34.7, -9.13, -8.97], "axis_of_b_in_HSE06": "0.85 0.50 -0.18", "quadrupole_coupling_eQVzz/h_MHz": {"HSE06": 3.25, "DD-PBE0": 3.26, "r²SCAN": 3.03, "PBEsol": 3.09, "PBEsol on the mesh": 2.83}, "η_in_HSE06": 0.84}, {"nucleus": "⁴⁷Ti", "count": 1, "role": "the defect's own", "place_Å": "-0.84 0.44 1.32", "from_the_nearest_atom_with_the_most_spin_Å": 4.76, "neighbours": "4 N at 1.85 to 1.93 Å", "spin_on_each_atom": {"HSE06": 0.0, "DD-PBE0": 0.0, "r²SCAN": 0.0, "PBEsol": 0.0, "PBEsol on the mesh": 0.0}, "isotropic_a_MHz": {"HSE06": 0.0, "DD-PBE0": 0.06, "r²SCAN": -0.03, "PBEsol": 0.0, "PBEsol on the mesh": 0.03}, "core's_part_of_a_in_HSE06_MHz": 0.0, "axial_b_MHz": {"HSE06": -0.04, "DD-PBE0": -0.04, "r²SCAN": -0.04, "PBEsol": -0.03, "PBEsol on the mesh": -0.03}, "principal_values_in_HSE06_MHz": [-0.07, 0.05, 0.03], "quadrupole_coupling_eQVzz/h_MHz": {"HSE06": -18.7, "DD-PBE0": -18.8, "r²SCAN": -18.8, "PBEsol": -19.2, "PBEsol on the mesh": -19.0}, "η_in_HSE06": 0.94}, {"nucleus": "¹⁴N", "count": 1, "role": "the one with the most spin in HSE06", "place_Å": "2.66 0.65 -1.91", "neighbours": "3 Al at 1.90 to 1.94 Å and 1 Ca at 2.21 Å", "spin_on_each_atom": {"HSE06": 0.75, "DD-PBE0": 0.747, "r²SCAN": 0.684, "PBEsol": 0.537, "PBEsol on the mesh": 0.535}, "spin_in_its_sphere_in_HSE06": {"s": 0.018, "p": 0.494}, "isotropic_a_MHz": {"HSE06": 24.0, "DD-PBE0": 23.4, "r²SCAN": 42.3, "PBEsol": 15.3, "PBEsol on the mesh": 15.2}, "core's_part_of_a_in_HSE06_MHz": -35.5, "axial_b_MHz": {"HSE06": 35.7, "DD-PBE0": 35.6, "r²SCAN": 33.4, "PBEsol": 25.3, "PBEsol on the mesh": 25.2}, "principal_values_in_HSE06_MHz": [95.5, -11.8, -11.7], "axis_of_b_in_HSE06": "0.83 0.46 -0.31", "quadrupole_coupling_eQVzz/h_MHz": {"HSE06": 5.05, "DD-PBE0": 5.04, "r²SCAN": 4.49, "PBEsol": 3.19, "PBEsol on the mesh": 3.16}, "η_in_HSE06": 0.02}, {"nucleus": "²⁷Al", "count": 1, "place_Å": "3.96 -0.50 -1.14", "from_the_nearest_atom_with_the_most_spin_Å": 1.9, "neighbours": "4 N at 1.85 to 1.90 Å", "spin_on_each_atom": {"HSE06": -0.005, "DD-PBE0": -0.005, "r²SCAN": -0.006, "PBEsol": -0.002, "PBEsol on the mesh": -0.002}, "spin_in_its_sphere_in_HSE06": {"s": -0.003, "p": -0.006, "d": 0.003}, "isotropic_a_MHz": {"HSE06": -28.6, "DD-PBE0": -28.4, "r²SCAN": -26.6, "PBEsol": -19.6, "PBEsol on the mesh": -19.8}, "axial_b_MHz": {"HSE06": 0.87, "DD-PBE0": 0.87, "r²SCAN": 0.57, "PBEsol": 0.46, "PBEsol on the mesh": 0.46}, "principal_values_in_HSE06_MHz": [-29.8, -29.0, -26.8], "axis_of_b_in_HSE06": "0.69 -0.61 0.39", "quadrupole_coupling_eQVzz/h_MHz": {"HSE06": 6.47, "DD-PBE0": 6.46, "r²SCAN": 5.72, "PBEsol": 5.02, "PBEsol on the mesh": 5.02}, "η_in_HSE06": 0.8}, {"nucleus": "²⁷Al", "count": 1, "place_Å": "2.32 2.36 -1.15", "from_the_nearest_atom_with_the_most_spin_Å": 1.9, "neighbours": "4 N at 1.85 to 1.90 Å", "spin_on_each_atom": {"HSE06": -0.004, "DD-PBE0": -0.004, "r²SCAN": -0.006, "PBEsol": -0.002, "PBEsol on the mesh": -0.002}, "spin_in_its_sphere_in_HSE06": {"s": -0.003, "p": -0.006, "d": 0.003}, "isotropic_a_MHz": {"HSE06": -27.2, "DD-PBE0": -27.0, "r²SCAN": -25.5, "PBEsol": -18.7, "PBEsol on the mesh": -18.5}, "axial_b_MHz": {"HSE06": 0.8, "DD-PBE0": 0.8, "r²SCAN": 0.52, "PBEsol": 0.46, "PBEsol on the mesh": 0.45}, "principal_values_in_HSE06_MHz": [-28.4, -27.6, -25.6], "axis_of_b_in_HSE06": "-0.23 0.89 0.40", "quadrupole_coupling_eQVzz/h_MHz": {"HSE06": 6.12, "DD-PBE0": 6.1, "r²SCAN": 5.4, "PBEsol": 4.74, "PBEsol on the mesh": 4.67}, "η_in_HSE06": 0.87}, {"nucleus": "²⁷Al", "count": 1, "place_Å": "2.34 0.47 -3.81", "from_the_nearest_atom_with_the_most_spin_Å": 1.94, "neighbours": "4 N at 1.86 to 1.94 Å", "spin_on_each_atom": {"HSE06": -0.001, "DD-PBE0": -0.001, "r²SCAN": -0.003, "PBEsol": 0.002, "PBEsol on the mesh": 0.001}, "spin_in_its_sphere_in_HSE06": {"s": -0.002, "p": -0.005, "d": 0.003}, "isotropic_a_MHz": {"HSE06": -21.1, "DD-PBE0": -21.0, "r²SCAN": -20.6, "PBEsol": -15.0, "PBEsol on the mesh": -15.0}, "axial_b_MHz": {"HSE06": 0.91, "DD-PBE0": 0.91, "r²SCAN": 0.68, "PBEsol": 0.61, "PBEsol on the mesh": 0.62}, "principal_values_in_HSE06_MHz": [-22.5, -21.6, -19.3], "axis_of_b_in_HSE06": "0.35 0.22 0.91", "quadrupole_coupling_eQVzz/h_MHz": {"HSE06": 9.63, "DD-PBE0": 9.62, "r²SCAN": 8.87, "PBEsol": 8.1, "PBEsol on the mesh": 8.06}, "η_in_HSE06": 0.29}, {"nucleus": "¹⁴N", "count": 1, "place_Å": "5.42 0.44 -1.78", "from_the_nearest_atom_with_the_most_spin_Å": 2.77, "neighbours": "4 Al at 1.85 to 1.90 Å", "spin_on_each_atom": {"HSE06": 0.064, "DD-PBE0": 0.064, "r²SCAN": 0.07, "PBEsol": 0.076, "PBEsol on the mesh": 0.076}, "spin_in_its_sphere_in_HSE06": {"s": 0.002, "p": 0.048}, "isotropic_a_MHz": {"HSE06": 4.23, "DD-PBE0": 4.11, "r²SCAN": 5.3, "PBEsol": 2.17, "PBEsol on the mesh": 2.48}, "core's_part_of_a_in_HSE06_MHz": -3.52, "axial_b_MHz": {"HSE06": 3.68, "DD-PBE0": 3.71, "r²SCAN": 4.01, "PBEsol": 4.1, "PBEsol on the mesh": 4.07}, "principal_values_in_HSE06_MHz": [11.6, 0.56, 0.54], "axis_of_b_in_HSE06": "1.00 -0.07 0.04", "quadrupole_coupling_eQVzz/h_MHz": {"HSE06": -0.09, "DD-PBE0": -0.1, "r²SCAN": -0.11, "PBEsol": -0.12, "PBEsol on the mesh": -0.12}}, {"nucleus": "¹⁴N", "count": 1, "place_Å": "3.87 3.17 -1.77", "from_the_nearest_atom_with_the_most_spin_Å": 2.79, "neighbours": "4 Al at 1.85 to 1.90 Å", "spin_on_each_atom": {"HSE06": 0.052, "DD-PBE0": 0.052, "r²SCAN": 0.057, "PBEsol": 0.06, "PBEsol on the mesh": 0.056}, "spin_in_its_sphere_in_HSE06": {"s": 0.002, "p": 0.039}, "isotropic_a_MHz": {"HSE06": 3.37, "DD-PBE0": 3.27, "r²SCAN": 4.21, "PBEsol": 1.67, "PBEsol on the mesh": 1.77}, "core's_part_of_a_in_HSE06_MHz": -2.88, "axial_b_MHz": {"HSE06": 3.05, "DD-PBE0": 3.06, "r²SCAN": 3.29, "PBEsol": 3.23, "PBEsol on the mesh": 2.98}, "principal_values_in_HSE06_MHz": [9.46, 0.33, 0.31], "axis_of_b_in_HSE06": "0.43 0.90 0.06", "quadrupole_coupling_eQVzz/h_MHz": {"HSE06": 0.09, "DD-PBE0": 0.09, "r²SCAN": 0.1, "PBEsol": 0.08, "PBEsol on the mesh": 0.02}}], "agreement_between_methods": {"about": "Each is against HSE06. The overlap is 1 − Σ|s − s′|/Σ(|s| + |s′|) over all atoms, and is 1 where their spins are the same. The counts and the mean are over the shells above that have a principal value of 5 MHz or more in HSE06, and the mean is of the changes' sizes, in the principal value whose axis lies nearest to that of HSE06's largest. DD-PBE0 has nearly HSE06's share of exact exchange in this host, so their agreement is little test.", "DD-PBE0": {"overlap_of_the_atoms'_spins": 1.0, "shells_with_the_same_sign_of_a": "7 of 7", "same_strongest_shell": true, "mean_change_in_the_largest_principal_value_percent": 1}, "r²SCAN": {"overlap_of_the_atoms'_spins": 0.93, "shells_with_the_same_sign_of_a": "7 of 7", "same_strongest_shell": true, "mean_change_in_the_largest_principal_value_percent": 12}, "PBEsol": {"overlap_of_the_atoms'_spins": 0.79, "shells_with_the_same_sign_of_a": "6 of 7", "same_strongest_shell": true, "mean_change_in_the_largest_principal_value_percent": 31}}, "host_crystal": {"space_group": "P6_3mc", "primitive_cell_Å": ["3.1071 0.0000 0.0000", "-1.5536 2.6908 0.0000", "0.0000 0.0000 4.9789"], "supercell_matrix": [[-4, 0, 0], [1, -2, 2], [2, 5, 0]], "nearest_image_Å": 12.4}, "run_times": ["a rough start in PBEsol or PBEsol+U, an HSE06 relaxation, and the couplings in HSE06 and then in the three other methods, and in PBEsol on a mesh, in VASP (160 atoms): 2,839 s on 16 vCPUs (AMD EPYC)."]}